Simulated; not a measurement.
{"formula": "Y2MgGeO6", "space_group": "R-3", "property": "phonon spectrum", "method": {"name": "harmonic phonons by finite displacements in r²SCAN", "program": "The DFT code for the forces and phonopy 4.13 for the interpolation, with our own scripts for the force constants and sums", "known_error": "In our tests of r²SCAN on insulators without moments, the highest optical frequency at Γ, without any longitudinal shift, was typically 1.3% from the measured one (91 crystals) and the entropy at 298 K 1.2% (62), with nine in ten within about 6 and 4%, but one soft polar mode was 30% too low."}, "notes": ["The force constants are from frozen waves at 4 distinct wavevectors, on a superlattice that is at least 10 Å across.", "The LO–TO splitting is from Born charges and ε∞ found by perturbation theory with r²SCAN.", "The sums over the modes are given whether or not the crystal survives to each temperature, and leave out anharmonicity and thermal expansion.", "An instability between the calculated wavevectors could be missed, as could a weak one to a uniform strain.", "The Debye temperature is that of a Debye spectrum with the same mean frequency, and can lie far from the usual one, which rests on the sound waves.", "Wavevectors q are in the reciprocal axes of the conventional cell.", "The remaining notes are on the crystal's structure and ground state.", "The gap in r²SCAN is typically 20 to 30% too narrow, by our tests."], "caution": "Some of these results are doubtful; see the notes after them.", "structure": {"cell": {"a": 5.422, "c": 12.884}, "sites": [["Y", "6c", 0, 0, 0.2582], ["Mg", "3a", 0, 0, 0], ["Ge", "3b", 0, 0, 0.5], ["O", "18f", 0.0208, 0.4204, 0.2502]], "relaxed_in": "r²SCAN", "starting_structure": "a calculated one from the Alexandria database"}, "values": {"has_imaginary_modes": false, "highest_frequency_cm-1": 748, "optical_frequencies_at_gamma_cm-1": [65, 86, 86, 105, 165, 165, 256, 256, 291, 291, 340, 388, 391, 393, 393, 432, 432, 433, 493, 499, 499, 535, 535, 613, 664, 664, 735], "frequencies_at_zone_boundary_cm-1": {"q = (0, 1/2, 1)": [45, 71, 108, 128, 135, 175, 186, 193, 201, 219, 230, 292, 316, 328, 347, 379, 402, 407, 430, 471, 476, 503, 507, 576, 578, 617, 641, 658, 664, 725], "q = (1/2, 0, 1/2)": [65, 68, 92, 105, 119, 143, 158, 172, 187, 210, 237, 313, 336, 336, 364, 373, 379, 400, 419, 432, 457, 502, 543, 579, 582, 600, 606, 629, 713, 748], "q = (0, 0, 3/2)": [68, 68, 117, 123, 125, 125, 229, 229, 238, 238, 248, 320, 320, 333, 378, 378, 388, 449, 475, 475, 480, 488, 488, 515, 590, 590, 609, 609, 711, 728]}, "dispersion_cm-1": {"(ζ, 0, 0)": {"ζ = 0": [0, 0, 0, 65, 86, 86, 105, 165, 213, 256, 256, 291, 295, 340, 387, 391, 393, 396, 432, 433, 493, 499, 499, 535, 535, 613, 618, 664, 732, 735], "ζ = 3/4*": [79, 81, 110, 116, 119, 149, 183, 198, 208, 230, 242, 311, 321, 342, 371, 376, 388, 416, 438, 447, 463, 505, 535, 556, 566, 586, 619, 644, 701, 733], "ζ = 3/2": [45, 71, 108, 128, 135, 175, 186, 193, 201, 219, 230, 292, 316, 328, 347, 379, 402, 407, 430, 471, 476, 503, 507, 576, 578, 617, 641, 658, 664, 725]}, "(ζ, ζ, 0)": {"ζ = 0": [0, 0, 0, 65, 86, 86, 105, 165, 213, 256, 256, 291, 295, 340, 387, 391, 393, 396, 432, 433, 493, 499, 499, 535, 535, 613, 618, 664, 732, 735], "ζ = 1/3*": [53, 66, 90, 118, 143, 145, 172, 184, 190, 223, 249, 290, 327, 337, 353, 376, 387, 405, 419, 449, 465, 496, 541, 572, 586, 609, 618, 638, 697, 737], "ζ = 1/2": [45, 71, 108, 128, 135, 175, 186, 193, 201, 219, 230, 292, 316, 328, 347, 379, 402, 407, 430, 471, 476, 503, 507, 576, 578, 617, 641, 658, 664, 725]}, "(0, 0, ζ)": {"ζ = 0": [0, 0, 0, 86, 86, 105, 165, 165, 235, 256, 256, 291, 291, 387, 391, 393, 393, 432, 432, 433, 455, 499, 499, 521, 535, 535, 664, 664, 696, 735], "ζ = 3/4*": [40, 40, 88, 107, 107, 136, 197, 197, 219, 252, 252, 302, 302, 361, 387, 389, 389, 444, 444, 448, 469, 516, 517, 517, 536, 536, 648, 648, 702, 733], "ζ = 3/2": [68, 68, 117, 123, 125, 125, 229, 229, 238, 238, 248, 320, 320, 333, 378, 378, 388, 449, 475, 475, 480, 488, 488, 515, 590, 590, 609, 609, 711, 728]}}, "density_of_states": {"bin_width_cm-1": 40, "percent_of_modes": [1, 5, 8, 7, 7, 8, 1, 5, 7, 8, 7, 6, 4, 5, 6, 6, 3, 3, 3]}, "mean_frequency_cm-1": 365, "mean_frequency_by_element_cm-1": {"Y": 162, "Mg": 374, "Ge": 298, "O": 442}, "debye_temperature_of_the_mean_frequency_K": 699, "widest_gap_cm-1": 31, "branch_groups": [{"branches": 11, "range_cm-1": [0, 256], "kinetic_energy_percent": {"Y": 48, "O": 36, "Ge": 13}}, {"branches": 19, "range_cm-1": [287, 748], "kinetic_energy_percent": {"O": 74, "Mg": 14}}], "zero_point_energy_meV_per_atom": 67.8, "vibrational_free_energy_meV_per_atom": {"50 K": 68, "100 K": 66, "200 K": 56, "298 K": 40, "600 K": -46, "1000 K": -216}, "vibrational_entropy_J_per_K_mol_atoms": {"50 K": 1.7, "100 K": 5.2, "200 K": 12.8, "298 K": 19.5, "600 K": 34.4, "1000 K": 46.5}, "isochoric_heat_capacity_J_per_K_mol_atoms": {"50 K": 3.1, "100 K": 7.5, "200 K": 14.7, "298 K": 18.8, "600 K": 23.1, "1000 K": 24.2}, "isochoric_specific_heat_at_298_K_J_per_g_K": 0.508, "mean_on_site_force_constant_N_per_m": {"Y": 207, "Mg": 214, "Ge": 469, "O": 217}, "rms_displacement_along_one_axis_at_298_K_Å": null, "rms_displacement_along_one_axis_at_0_K_Å": null, "rms_displacement_by_axis_at_298_K_Å": null}, "ground_state": {"method": "r²SCAN", "program": "dft", "energy_above_hull_meV_per_atom": 52, "magnetic_order": "none"}, "notes_on_the_results": {"notes": ["No mode is imaginary at the wavevectors that were calculated. Between them the interpolation dips to 20i cm⁻¹ in a few modes, which is probably its own error. Calculated directly at q = (0, 1/3, 1/6), where it gave 17i, the lowest mode is 25 cm⁻¹.", "The optical frequencies at Γ are without the shift of the longitudinal modes, which takes none above the highest.", "The zone's boundary is listed only where a wave doubles the cell. The softest mode there has 76% of its kinetic energy on Y and 24% on O.", "The displacements are unsettled and may be far off, and the sums at 50 to 200 K are less sure than the rest, since they rest on the longest waves, which the interpolation makes too soft.", "The dispersion's lines are in the reciprocal axes of the conventional cell, and run from Γ up to the wave that doubles the primitive cell. A point with * is interpolated, which is least sure for the lowest branches, and can make a real mode imaginary. At ζ = 0 the longitudinal modes have their shift for that direction. Here the interpolation may well make the lowest modes too soft.", "The remaining notes are on the crystal's structure and ground state.", "The crystal lies 52 meV per atom above another structure of this formula, one from our own calculations in space group P2_1/c."]}, "run_times": {"this_property": ["r²SCAN single point, 52 runs: from 9 s (10 atoms, 108 k-points) to 58 s (20 atoms, 64 k-points) on 4 vCPUs (Intel Xeon), summing to 30 min.", "r²SCAN single point, 15 runs (60 atoms, 18 k-points): 10 to 50 s each on 16 vCPUs, summing to 6.8 min.", "r²SCAN DFPT permittivity and Born charges with their ground state (10 atoms, 98 k-points, further k-points of its own for the field's response): 9 s on 16 vCPUs (Intel Xeon).", "phonopy, phonon spectrum and thermal properties from given force constants (10 atoms): 2 s on 4 vCPUs (AMD EPYC).", "phonopy, phonon density of states from given force constants (10 atoms): 2 s on 4 vCPUs (AMD EPYC).", "phonopy, phonon dispersion from given force constants (10 atoms): 1 s on 4 vCPUs (AMD EPYC).", "Together these used 3.9 vCPU-hours."]}}